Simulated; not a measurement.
{"material": "NbPd₃ on Si(001)", "family": "metallic compounds on silicon and germanium", "design": {"semiconductor": "Si", "face": "(001)", "contact": "NbPd3"}, "name": "NbPd₃ on Si(001)", "semiconductor": "Si", "semiconductor_face": "(001)", "contact": "NbPd3", "contact_structure": "relaxed from COD 1538101", "contact_space_group": "I4/mmm", "spin": "none, so any magnetic order is left out", "terminating_element": null, "segregated_element": null, "method": "Periodic cells of alternating semiconductor and contact, each with two interfaces and its own orientation of the contact, which takes the strain. The learned potential PET-MAD chose each cell's endings and arrangement. Our DFT code then relaxed all but the semiconductor's middle in r²SCAN (PAW, 480 eV). A barrier joins r²SCAN's Fermi level to the bulk's HSE06 band edges through the electrostatic potential in that middle, with spin–orbit coupling in the valence edge. It and the interface energy are means of the cell's two interfaces. The interface energy is against the bulk semiconductor and the strained contact, whose strain energy is the learned potential's, at the chemical potentials given, which are in the middle of any range that is left free, and against the pure element for any added atoms. That with no reservoir has each cell at the potentials that favour it least, of those that the two crystals allow. A relaxation has settled once its forces are under 0.12 eV/Å and the next step promises under 0.03 eV, or once they are under 0.35 eV/Å and two steps have gained under 0.03 eV.", "check_against_measurements": {"summary": "This method failed its comparison with measurements on such contacts. Against published barriers of 12 compound contacts on Si and Ge, half of them sputtered nitrides and most with one reading, it was 0.30 eV off (root mean square). The difference between two contacts was 0.36 eV off, which is worse than the 0.26 eV of predicting none, and had the right sign in only 7 of 18 pairs that differ by 0.2 eV or more. Three of the nitrides, including the worst miss, had an amorphous layer at the interface, which the calculation lacks, but it fails without them too. SiGe and interface energies are unchecked. So these values are this method's, and aren't known to be a real contact's.", "properties": {}}, "notes": ["every interface is clean and at 0 K; the search lets the outer 3 to 4 Å of each crystal mix, which for a reactive metal can take up most or all of the contact, as that may be only 11 Å thick", "the search is short and can miss the lowest arrangement, and the barriers have no image lowering or band bending", "the k-mesh is shifted to leave out the zone's centre, so states at a band's very edge aren't sampled; a negative barrier means that the Fermi level lies in the band, and its size is rough", "VASP supplied the band edges' small steps from the k-mesh to the true extrema, and the spin–orbit shift"], "caution": "Some of these results are doubtful; see the notes after them.", "electron_barrier_eV": 0.48, "hole_barrier_eV": 0.63, "hse06_band_gap_eV": 1.12, "interface_energy_J_per_m2": -0.02, "interface_energy_with_no_reservoir_J_per_m2": 0.37, "values_are": "means over the cells", "cells_without_a_result": 0, "barrier_standard_error_eV": 0.09, "barrier_standard_error_is": "from these cells' scatter", "chemical_potentials_against_the_elements_eV": {"Si": 0.0, "Nb": -0.89, "Pd": -0.3}, "cells": [{"contact_face": "(001)", "contact_strains_percent": [-1.4, -1.4], "area_angstrom2": 74.0, "formula": "Nb16Pd62Si96", "electron_barrier_eV": 0.65, "hole_barrier_eV": 0.47, "interface_energy_J_per_m2": -0.13, "rough_electron_barriers_at_the_semiconductors_upper_and_lower_faces_from_the_field_in_its_middle_eV": [0.53, 0.77], "k_mesh": [4, 4, 1], "largest_force_eV_per_angstrom": 0.098, "relaxation_settled": true, "thickest_mixed_layer_angstrom": 3.0, "contact_atoms": 78, "contact_atoms_over_3.6_angstrom_from_the_semiconductors": 36, "structure_from_the_learned_potential": {"lattice_angstrom": [[3.846, 7.693, 0.0], [-7.693, 3.846, 0.0], [1.507, 2.696, 40.866]], "species": ["Nb", "Nb", "Nb", "Nb", "Nb", "Pd", "Pd", "Pd", "Pd", "Pd", "Si", "Si", "Si", "Si", "Si", "Si", "Pd", "Pd", "Pd", "Pd", "Pd", "Pd", "Pd", "Si", "Pd", "Pd", "Si", "Pd", "Pd", "Si", "Si", "Si", "Si", "Si", "Si", "Si", "Si", "Si", "Si", "Si", "Si", "Si", "Si", "Si", "Si", "Si", "Si", "Si", "Si", "Si", "Si", "Si", "Si", "Si", "Si", "Si", "Si", "Si", "Si", "Si", "Si", "Si", "Si", "Si", "Si", "Si", "Si", "Si", "Si", "Si", "Si", "Si", "Si", "Si", "Si", "Si", "Si", "Si", "Si", "Si", "Si", "Si", "Si", "Si", "Si", "Si", "Si", "Si", "Si", "Si", "Si", "Si", "Si", "Si", "Si", "Si", "Si", "Si", "Si", "Si", "Si", "Si", "Si", "Si", "Si", "Si", "Si", "Si", "Si", "Si", "Si", "Pd", "Si", "Pd", "Si", "Pd", "Pd", "Pd", "Nb", "Pd", "Si", "Si", "Si", "Si", "Pd", "Pd", "Pd", "Pd", "Pd", "Pd", "Pd", "Pd", "Pd", "Pd", "Pd", "Pd", "Pd", "Pd", "Pd", "Nb", "Nb", "Nb", "Nb", "Nb", "Pd", "Pd", "Pd", "Pd", "Pd", "Pd", "Pd", "Pd", "Pd", "Pd", "Pd", "Pd", "Pd", "Pd", "Pd", "Nb", "Nb", "Nb", "Nb", "Nb", "Pd", "Pd", "Pd", "Pd", "Pd", "Pd", "Pd", "Pd", "Pd", "Pd"], "cartesian_positions_angstrom": [[-1.964, 5.618, -15.329], [-4.945, 3.316, -15.292], [-4.194, 8.824, -15.271], [0.36, 2.631, -15.199], [1.117, 7.944, -15.169], [0.754, 5.333, -15.021], [-4.586, 6.135, -15.009], [-1.507, 8.34, -14.987], [-2.322, 2.947, -14.913], [3.824, 7.662, -14.925], [-5.948, 4.799, -13.468], [2.007, 4.041, -13.396], [-2.71, 9.879, -13.339], [-3.059, 7.223, -13.301], [-0.914, 4.235, -13.252], [-1.369, 1.378, -13.156], [-0.596, 6.623, -13.03], [-3.538, 4.604, -13.009], [-0.073, 9.446, -12.872], [2.362, 6.456, -12.839], [0.634, 2.551, -12.156], [-5.764, 3.475, -11.424], [-1.955, 3.191, -11.278], [0.61, 7.422, -11.146], [-4.987, 7.999, -11.135], [-2.585, 6.389, -11.053], [-4.754, 5.612, -10.771], [-0.883, 0.588, -10.836], [0.006, 5.154, -10.414], [-3.881, 9.932, -10.361], [-0.058, 9.577, -10.355], [0.032, 2.691, -9.801], [1.829, 5.674, -8.966], [-1.965, 9.66, -8.952], [-1.795, 5.724, -8.929], [-2.048, 1.949, -8.852], [-5.765, 5.799, -8.666], [-1.889, 7.683, -7.579], [1.888, 7.638, -7.563], [-1.947, 3.874, -7.469], [-5.789, 3.804, -7.457], [-5.691, 7.746, -7.403], [-0.005, 7.695, -6.146], [-3.863, 3.846, -6.104], [-3.762, 7.702, -6.116], [-7.737, 3.832, -6.145], [0.008, 3.849, -6.119], [0.0, 9.616, -4.76], [-3.846, 5.77, -4.76], [-3.846, 9.616, -4.76], [0.0, 1.923, -4.76], [0.0, 5.77, -4.76], [1.923, 5.77, -3.4], [-1.923, 1.923, -3.4], [-1.923, 5.77, -3.4], [-1.923, 9.616, -3.4], [-5.77, 5.77, -3.4], [1.923, 7.693, -2.04], [-1.923, 3.846, -2.04], [-1.923, 7.693, -2.04], [-5.77, 3.846, -2.04], [-5.77, 7.693, -2.04], [-3.846, 7.693, -0.68], [-7.693, 3.846, -0.68], [0.0, 3.846, -0.68], [0.0, 7.693, -0.68], [-3.846, 3.846, -0.68], [-3.846, 9.616, 0.68], [0.0, 1.923, 0.68], [0.0, 5.77, 0.68], [0.0, 9.616, 0.68], [-3.846, 5.77, 0.68], [-1.923, 5.77, 2.04], [-1.923, 9.616, 2.04], [-5.77, 5.77, 2.04], [1.923, 5.77, 2.04], [-1.923, 1.923, 2.04], [-1.923, 7.693, 3.4], [-5.77, 3.846, 3.4], [-5.77, 7.693, 3.4], [1.923, 7.693, 3.4], [-1.923, 3.846, 3.4], [0.0, 3.846, 4.76], [0.0, 7.693, 4.76], [-3.846, 3.846, 4.76], [-3.846, 7.693, 4.76], [-3.846, 11.539, 4.76], [-0.004, 5.766, 6.108], [-0.01, 9.607, 6.122], [-3.86, 5.784, 6.122], [-3.824, 9.614, 6.117], [-0.003, 1.92, 6.148], [1.933, 5.751, 7.438], [-1.928, 5.851, 7.463], [-1.951, 1.921, 7.499], [-1.916, 9.572, 7.512], [-5.761, 5.722, 7.522], [-2.05, 3.93, 8.768], [1.891, 7.638, 8.817], [-5.723, 7.689, 8.82], [-5.743, 3.772, 8.891], [-1.873, 7.694, 8.956], [-0.09, 3.979, 9.962], [-3.872, 11.435, 10.14], [-3.846, 3.866, 10.305], [-3.828, 7.617, 10.32], [0.079, 7.722, 10.346], [-0.443, 1.938, 11.127], [-2.79, 2.057, 11.481], [-3.905, 9.587, 11.612], [0.042, 5.712, 11.621], [1.48, 3.326, 11.763], [-4.335, 5.7, 11.742], [-2.34, 6.661, 12.622], [-1.771, 9.874, 12.719], [-6.741, 4.553, 12.861], [0.047, 8.144, 12.904], [1.975, 5.653, 13.183], [-3.712, 3.732, 13.222], [-1.037, 2.81, 13.294], [2.368, 8.026, 13.933], [-3.371, 8.58, 13.931], [-0.735, 5.52, 13.924], [-6.162, 6.557, 14.043], [-1.571, 9.933, 15.228], [-1.96, 7.2, 15.421], [-5.002, 4.927, 15.44], [-2.733, 1.838, 15.446], [-2.322, 4.513, 15.476], [0.725, 6.837, 15.484], [-4.251, 10.302, 15.506], [0.366, 4.151, 15.555], [-0.008, 1.438, 15.562], [-4.664, 7.6, 15.589], [-3.918, 3.346, 17.417], [-6.188, 6.444, 17.534], [-0.807, 5.693, 17.509], [-3.059, 8.767, 17.458], [2.265, 7.985, 17.492], [-1.214, 2.976, 17.555], [-3.484, 6.039, 17.545], [1.897, 5.322, 17.589], [-0.422, 8.381, 17.501], [-6.548, 3.747, 17.538], [-2.731, 1.835, 19.548], [-5.029, 4.903, 19.556], [0.35, 4.145, 19.562], [-1.954, 7.22, 19.557], [-4.253, 10.296, 19.556], [-2.348, 4.518, 19.547], [-4.637, 7.609, 19.553], [0.738, 6.842, 19.562], [-1.566, 9.909, 19.554], [-0.034, 1.446, 19.561], [-1.184, 2.984, 21.602], [-3.494, 6.062, 21.596], [1.891, 5.292, 21.603], [-0.416, 8.37, 21.603], [-6.576, 3.762, 21.606], [-6.181, 6.458, 21.612], [-0.798, 5.666, 21.597], [-3.111, 8.762, 21.611], [2.278, 7.987, 21.609], [-3.876, 3.364, 21.6], [-0.03, 1.468, 23.664], [-2.326, 4.505, 23.654], [-4.642, 7.613, 23.665], [0.732, 6.82, 23.625], [-1.566, 9.915, 23.632], [0.35, 4.138, 23.687], [-1.96, 7.202, 23.625], [-4.271, 10.309, 23.65], [-2.719, 1.828, 23.657], [-5.021, 4.922, 23.626]]}, "structure_relaxed_in_r2scan": {"lattice_angstrom": [[3.846, 7.693, 0.0], [-7.693, 3.846, 0.0], [1.538, 2.668, 40.858]], "species": ["Nb", "Nb", "Nb", "Nb", "Nb", "Pd", "Pd", "Pd", "Pd", "Pd", "Si", "Si", "Si", "Si", "Si", "Si", "Pd", "Pd", "Pd", "Pd", "Pd", "Pd", "Pd", "Si", "Pd", "Pd", "Si", "Pd", "Pd", "Si", "Si", "Si", "Si", "Si", "Si", "Si", "Si", "Si", "Si", "Si", "Si", "Si", "Si", "Si", "Si", "Si", "Si", "Si", "Si", "Si", "Si", "Si", "Si", "Si", "Si", "Si", "Si", "Si", "Si", "Si", "Si", "Si", "Si", "Si", "Si", "Si", "Si", "Si", "Si", "Si", "Si", "Si", "Si", "Si", "Si", "Si", "Si", "Si", "Si", "Si", "Si", "Si", "Si", "Si", "Si", "Si", "Si", "Si", "Si", "Si", "Si", "Si", "Si", "Si", "Si", "Si", "Si", "Si", "Si", "Si", "Si", "Si", "Si", "Si", "Si", "Si", "Si", "Si", "Si", "Si", "Si", "Pd", "Si", "Pd", "Si", "Pd", "Pd", "Pd", "Nb", "Pd", "Si", "Si", "Si", "Si", "Pd", "Pd", "Pd", "Pd", "Pd", "Pd", "Pd", "Pd", "Pd", "Pd", "Pd", "Pd", "Pd", "Pd", "Pd", "Nb", "Nb", "Nb", "Nb", "Nb", "Pd", "Pd", "Pd", "Pd", "Pd", "Pd", "Pd", "Pd", "Pd", "Pd", "Pd", "Pd", "Pd", "Pd", "Pd", "Nb", "Nb", "Nb", "Nb", "Nb", "Pd", "Pd", "Pd", "Pd", "Pd", "Pd", "Pd", "Pd", "Pd", "Pd"], "cartesian_positions_angstrom": [[-1.982, 5.641, -15.336], [-4.951, 3.324, -15.294], [-4.234, 8.795, -15.286], [0.312, 2.601, -15.183], [1.092, 7.95, -15.177], [0.743, 5.313, -15.08], [-4.638, 6.088, -15.059], [-1.563, 8.341, -14.944], [-2.354, 2.951, -14.995], [3.813, 7.602, -14.967], [-5.99, 4.809, -13.464], [1.939, 4.034, -13.443], [-2.724, 9.911, -13.313], [-3.148, 7.198, -13.288], [-0.964, 4.184, -13.26], [-1.426, 1.378, -13.172], [-0.623, 6.549, -13.044], [-3.524, 4.596, -13.095], [-0.127, 9.458, -12.882], [2.402, 6.466, -12.867], [0.638, 2.57, -12.118], [-5.741, 3.534, -11.382], [-1.986, 3.198, -11.269], [0.606, 7.426, -11.196], [-4.797, 8.001, -11.299], [-2.556, 6.262, -11.088], [-4.756, 5.668, -10.678], [-0.901, 0.621, -10.864], [0.054, 5.12, -10.46], [-3.918, 9.983, -10.319], [-0.058, 9.569, -10.388], [0.018, 2.73, -9.776], [1.832, 5.636, -8.945], [-1.967, 9.691, -8.953], [-1.731, 5.702, -8.949], [-2.051, 1.941, -8.852], [-5.826, 5.802, -8.599], [-1.89, 7.676, -7.61], [1.883, 7.624, -7.569], [-1.931, 3.871, -7.467], [-5.79, 3.802, -7.43], [-5.688, 7.749, -7.365], [-0.007, 7.698, -6.155], [-3.85, 3.851, -6.098], [-3.749, 7.702, -6.11], [-7.746, 3.828, -6.138], [0.011, 3.849, -6.103], [0.0, 9.616, -4.76], [-3.846, 5.77, -4.76], [-3.846, 9.616, -4.76], [0.0, 1.923, -4.76], [0.0, 5.77, -4.76], [1.923, 5.77, -3.4], [-1.923, 1.923, -3.4], [-1.923, 5.77, -3.4], [-1.923, 9.616, -3.4], [-5.77, 5.77, -3.4], [1.923, 7.693, -2.04], [-1.923, 3.846, -2.04], [-1.923, 7.693, -2.04], [-5.77, 3.846, -2.04], [-5.77, 7.693, -2.04], [-3.846, 7.693, -0.68], [-7.693, 3.846, -0.68], [0.0, 3.846, -0.68], [0.0, 7.693, -0.68], [-3.846, 3.846, -0.68], [-3.846, 9.616, 0.68], [0.0, 1.923, 0.68], [0.0, 5.77, 0.68], [0.0, 9.616, 0.68], [-3.846, 5.77, 0.68], [-1.923, 5.77, 2.04], [-1.923, 9.616, 2.04], [-5.77, 5.77, 2.04], [1.923, 5.77, 2.04], [-1.923, 1.923, 2.04], [-1.923, 7.693, 3.4], [-5.77, 3.846, 3.4], [-5.77, 7.693, 3.4], [1.923, 7.693, 3.4], [-1.923, 3.846, 3.4], [0.0, 3.846, 4.76], [0.0, 7.693, 4.76], [-3.846, 3.846, 4.76], [-3.846, 7.693, 4.76], [-3.846, 11.539, 4.76], [-0.01, 5.77, 6.095], [-0.006, 9.615, 6.122], [-3.855, 5.788, 6.131], [-3.821, 9.62, 6.107], [0.004, 1.926, 6.145], [1.926, 5.779, 7.403], [-1.915, 5.86, 7.469], [-1.941, 1.943, 7.49], [-1.918, 9.611, 7.504], [-5.762, 5.771, 7.532], [-1.99, 3.936, 8.77], [1.88, 7.656, 8.787], [-5.728, 7.762, 8.815], [-5.763, 3.816, 8.883], [-1.867, 7.734, 8.939], [-0.051, 4.056, 10.032], [-3.904, 11.468, 10.129], [-3.839, 3.922, 10.252], [-3.822, 7.734, 10.278], [0.089, 7.769, 10.325], [-0.468, 1.973, 11.145], [-2.875, 2.098, 11.43], [-3.91, 9.652, 11.66], [0.006, 5.797, 11.646], [1.497, 3.242, 11.819], [-4.209, 5.811, 11.659], [-2.232, 6.626, 12.689], [-1.761, 9.942, 12.801], [-6.831, 4.487, 12.873], [0.04, 8.237, 12.962], [1.932, 5.612, 13.183], [-3.742, 3.884, 13.24], [-1.217, 2.662, 13.31], [2.345, 7.944, 13.981], [-3.331, 8.512, 13.949], [-0.692, 5.477, 13.981], [-6.165, 6.45, 14.061], [-1.582, 9.864, 15.284], [-1.958, 7.154, 15.477], [-5.008, 4.853, 15.457], [-2.744, 1.781, 15.511], [-2.335, 4.461, 15.471], [0.731, 6.772, 15.507], [-4.256, 10.22, 15.523], [0.35, 4.055, 15.543], [-0.016, 1.359, 15.556], [-4.666, 7.527, 15.581], [-3.925, 3.314, 17.437], [-6.195, 6.384, 17.538], [-0.803, 5.634, 17.517], [-3.068, 8.703, 17.48], [2.274, 7.922, 17.513], [-1.218, 2.921, 17.563], [-3.485, 5.991, 17.558], [1.893, 5.256, 17.587], [-0.408, 8.334, 17.537], [-6.559, 3.68, 17.559], [-2.734, 1.787, 19.548], [-5.03, 4.857, 19.557], [0.353, 4.094, 19.558], [-1.953, 7.166, 19.559], [-4.254, 10.244, 19.561], [-2.348, 4.467, 19.548], [-4.641, 7.556, 19.553], [0.738, 6.792, 19.559], [-1.568, 9.86, 19.563], [-0.035, 1.395, 19.556], [-1.183, 2.941, 21.59], [-3.491, 6.013, 21.59], [1.885, 5.247, 21.602], [-0.412, 8.326, 21.599], [-6.571, 3.724, 21.6], [-6.183, 6.414, 21.617], [-0.802, 5.622, 21.599], [-3.12, 8.715, 21.618], [2.28, 7.943, 21.617], [-3.878, 3.323, 21.603], [-0.03, 1.426, 23.632], [-2.325, 4.461, 23.636], [-4.655, 7.561, 23.636], [0.73, 6.783, 23.622], [-1.563, 9.875, 23.619], [0.351, 4.095, 23.656], [-1.962, 7.16, 23.601], [-4.27, 10.259, 23.627], [-2.72, 1.797, 23.638], [-5.016, 4.873, 23.616]]}}, {"contact_face": "(001)", "contact_strains_percent": [-1.4, -1.4], "area_angstrom2": 59.2, "formula": "Nb12Pd48Si68", "electron_barrier_eV": 0.27, "hole_barrier_eV": 0.85, "interface_energy_J_per_m2": -0.14, "depth_of_the_deepest_atom_whose_bonding_differs_from_the_bulks_angstrom": 4.2, "k_mesh": [4, 4, 1], "largest_force_eV_per_angstrom": 0.084, "relaxation_settled": true, "thickest_mixed_layer_angstrom": 0.4, "contact_atoms": 60, "contact_atoms_over_3.6_angstrom_from_the_semiconductors": 32, "structure_from_the_learned_potential": {"lattice_angstrom": [[7.693, 0.0, 0.0], [0.0, 7.693, 0.0], [-3.843, 0.015, 37.532]], "species": ["Nb", "Nb", "Nb", "Nb", "Pd", "Pd", "Pd", "Pd", "Pd", "Pd", "Pd", "Pd", "Pd", "Pd", "Pd", "Pd", "Si", "Si", "Si", "Si", "Pd", "Pd", "Si", "Si", "Si", "Si", "Si", "Si", "Si", "Si", "Si", "Si", "Si", "Si", "Si", "Si", "Si", "Si", "Si", "Si", "Si", "Si", "Si", "Si", "Si", "Si", "Si", "Si", "Si", "Si", "Si", "Si", "Si", "Si", "Si", "Si", "Si", "Si", "Si", "Si", "Si", "Si", "Si", "Si", "Si", "Si", "Si", "Si", "Si", "Si", "Si", "Si", "Si", "Si", "Si", "Si", "Si", "Si", "Si", "Si", "Si", "Si", "Pd", "Pd", "Si", "Si", "Si", "Si", "Pd", "Pd", "Pd", "Pd", "Pd", "Pd", "Pd", "Pd", "Pd", "Pd", "Pd", "Pd", "Nb", "Nb", "Nb", "Nb", "Pd", "Pd", "Pd", "Pd", "Pd", "Pd", "Pd", "Pd", "Pd", "Pd", "Pd", "Pd", "Nb", "Nb", "Nb", "Nb", "Pd", "Pd", "Pd", "Pd", "Pd", "Pd", "Pd", "Pd"], "cartesian_positions_angstrom": [[5.774, 1.898, -15.409], [1.928, 1.897, -15.409], [1.928, 5.742, -15.376], [5.774, 5.742, -15.376], [7.698, 7.637, -15.338], [3.852, 7.637, -15.338], [3.852, 3.856, -15.325], [7.698, 3.856, -15.325], [3.853, 1.899, -13.44], [7.699, 1.899, -13.44], [1.93, 7.634, -13.349], [5.777, 7.634, -13.349], [5.776, 3.847, -13.307], [1.93, 3.847, -13.306], [7.7, 5.748, -13.221], [3.854, 5.749, -13.221], [3.853, 0.078, -11.727], [7.7, 0.077, -11.727], [3.854, 3.758, -11.719], [7.701, 3.758, -11.719], [1.929, 1.836, -11.31], [5.775, 1.836, -11.31], [7.696, 5.776, -10.386], [3.85, 5.776, -10.386], [0.005, 1.991, -10.001], [3.852, 1.992, -10.0], [5.773, 5.772, -8.987], [1.926, 5.773, -8.987], [1.929, 1.925, -8.688], [5.775, 1.925, -8.688], [5.772, 3.93, -7.488], [1.926, 3.93, -7.488], [1.925, 7.616, -7.488], [5.771, 7.616, -7.488], [3.848, 3.867, -6.124], [3.847, -0.019, -6.124], [0.002, 3.867, -6.124], [0.001, -0.019, -6.124], [3.846, 5.77, -4.76], [3.846, 1.923, -4.76], [0.0, 5.77, -4.76], [0.0, 1.923, -4.76], [5.77, 1.923, -3.4], [5.77, 5.77, -3.4], [1.923, 1.923, -3.4], [1.923, 5.77, -3.4], [5.77, 3.846, -2.04], [5.77, 7.693, -2.04], [1.923, 3.846, -2.04], [1.923, 7.693, -2.04], [0.0, 0.0, -0.68], [0.0, 3.846, -0.68], [3.846, 0.0, -0.68], [3.846, 3.846, -0.68], [0.0, 1.923, 0.68], [0.0, 5.77, 0.68], [3.846, 1.923, 0.68], [3.846, 5.77, 0.68], [1.923, 5.77, 2.04], [1.923, 1.923, 2.04], [5.77, 5.77, 2.04], [5.77, 1.923, 2.04], [1.923, 7.693, 3.4], [1.923, 3.846, 3.4], [5.77, 7.693, 3.4], [5.77, 3.846, 3.4], [3.846, 3.846, 4.76], [3.846, 0.0, 4.76], [0.0, 3.846, 4.76], [0.0, 0.0, 4.76], [3.769, 5.769, 6.125], [3.769, 1.922, 6.125], [7.766, 5.769, 6.123], [7.766, 1.923, 6.124], [5.769, 1.923, 7.328], [5.769, 5.769, 7.328], [1.92, 1.918, 7.618], [1.92, 5.764, 7.618], [5.74, 3.844, 8.641], [5.741, -0.003, 8.641], [1.919, 7.687, 9.021], [1.919, 3.84, 9.021], [5.802, 1.919, 9.948], [5.802, 5.765, 9.948], [3.927, 7.689, 10.355], [3.927, 3.843, 10.355], [7.61, 3.841, 10.359], [7.61, 7.688, 10.359], [1.929, 7.686, 11.854], [1.929, 3.84, 11.854], [3.825, 5.764, 11.951], [3.825, 1.918, 11.951], [0.039, 1.917, 11.97], [0.039, 5.763, 11.97], [5.776, 3.84, 12.074], [5.776, 7.686, 12.074], [3.821, 3.841, 13.959], [3.821, 7.688, 13.959], [0.038, 3.841, 13.965], [0.038, 7.687, 13.965], [1.932, 5.762, 14.014], [1.932, 1.916, 14.014], [5.777, 1.916, 14.048], [5.777, 5.762, 14.048], [5.779, 3.84, 16.035], [5.779, 7.687, 16.035], [1.934, 3.839, 16.042], [1.934, 7.687, 16.042], [0.01, 5.763, 16.036], [0.01, 1.916, 16.037], [3.855, 5.763, 16.035], [3.856, 1.916, 16.035], [5.778, 5.762, 18.078], [5.778, 1.916, 18.081], [1.931, 5.762, 18.081], [1.931, 1.916, 18.084], [3.854, 7.683, 18.087], [3.854, 3.838, 18.086], [0.009, 7.683, 18.086], [0.009, 3.838, 18.086], [3.857, 5.759, 20.124], [3.857, 1.916, 20.133], [0.01, 5.759, 20.124], [0.01, 1.916, 20.133], [5.78, 7.683, 20.13], [5.78, 3.837, 20.132], [1.933, 7.683, 20.13], [1.933, 3.837, 20.133]]}, "structure_relaxed_in_r2scan": {"lattice_angstrom": [[7.693, 0.0, 0.0], [0.0, 7.693, 0.0], [-3.84, 0.026, 37.474]], "species": ["Nb", "Nb", "Nb", "Nb", "Pd", "Pd", "Pd", "Pd", "Pd", "Pd", "Pd", "Pd", "Pd", "Pd", "Pd", "Pd", "Si", "Si", "Si", "Si", "Pd", "Pd", "Si", "Si", "Si", "Si", "Si", "Si", "Si", "Si", "Si", "Si", "Si", "Si", "Si", "Si", "Si", "Si", "Si", "Si", "Si", "Si", "Si", "Si", "Si", "Si", "Si", "Si", "Si", "Si", "Si", "Si", "Si", "Si", "Si", "Si", "Si", "Si", "Si", "Si", "Si", "Si", "Si", "Si", "Si", "Si", "Si", "Si", "Si", "Si", "Si", "Si", "Si", "Si", "Si", "Si", "Si", "Si", "Si", "Si", "Si", "Si", "Pd", "Pd", "Si", "Si", "Si", "Si", "Pd", "Pd", "Pd", "Pd", "Pd", "Pd", "Pd", "Pd", "Pd", "Pd", "Pd", "Pd", "Nb", "Nb", "Nb", "Nb", "Pd", "Pd", "Pd", "Pd", "Pd", "Pd", "Pd", "Pd", "Pd", "Pd", "Pd", "Pd", "Nb", "Nb", "Nb", "Nb", "Pd", "Pd", "Pd", "Pd", "Pd", "Pd", "Pd", "Pd"], "cartesian_positions_angstrom": [[5.775, 1.893, -15.377], [1.928, 1.893, -15.377], [1.928, 5.737, -15.342], [5.775, 5.737, -15.341], [7.698, 7.626, -15.291], [3.852, 7.626, -15.291], [3.852, 3.858, -15.273], [7.698, 3.858, -15.273], [3.852, 1.896, -13.421], [7.698, 1.896, -13.421], [1.928, 7.628, -13.307], [5.775, 7.628, -13.307], [5.775, 3.836, -13.244], [1.928, 3.836, -13.244], [7.698, 5.745, -13.206], [3.852, 5.745, -13.206], [3.851, 0.105, -11.709], [7.698, 0.105, -11.709], [3.851, 3.746, -11.707], [7.698, 3.746, -11.707], [1.928, 1.785, -11.271], [5.774, 1.785, -11.271], [7.696, 5.784, -10.437], [3.85, 5.784, -10.437], [0.004, 2.054, -9.991], [3.85, 2.055, -9.991], [5.772, 5.77, -9.033], [1.926, 5.77, -9.033], [1.927, 1.918, -8.684], [5.774, 1.918, -8.684], [5.771, 3.936, -7.51], [1.925, 3.936, -7.511], [1.925, 7.602, -7.508], [5.771, 7.602, -7.508], [3.848, 3.872, -6.137], [3.847, -0.026, -6.135], [0.002, 3.872, -6.137], [0.001, -0.026, -6.135], [3.846, 5.77, -4.76], [3.846, 1.923, -4.76], [0.0, 5.77, -4.76], [0.0, 1.923, -4.76], [5.77, 1.923, -3.4], [5.77, 5.77, -3.4], [1.923, 1.923, -3.4], [1.923, 5.77, -3.4], [5.77, 3.846, -2.04], [5.77, 7.693, -2.04], [1.923, 3.846, -2.04], [1.923, 7.693, -2.04], [0.0, 0.0, -0.68], [0.0, 3.846, -0.68], [3.846, 0.0, -0.68], [3.846, 3.846, -0.68], [0.0, 1.923, 0.68], [0.0, 5.77, 0.68], [3.846, 1.923, 0.68], [3.846, 5.77, 0.68], [1.923, 5.77, 2.04], [1.923, 1.923, 2.04], [5.77, 5.77, 2.04], [5.77, 1.923, 2.04], [1.923, 7.693, 3.4], [1.923, 3.846, 3.4], [5.77, 7.693, 3.4], [5.77, 3.846, 3.4], [3.846, 3.846, 4.76], [3.846, 0.0, 4.76], [0.0, 3.846, 4.76], [0.0, 0.0, 4.76], [3.763, 5.769, 6.138], [3.763, 1.923, 6.138], [7.775, 5.769, 6.137], [7.775, 1.923, 6.137], [5.771, 1.922, 7.321], [5.771, 5.768, 7.321], [1.921, 1.922, 7.658], [1.921, 5.768, 7.658], [5.706, 3.845, 8.632], [5.706, -0.002, 8.632], [1.914, 7.691, 9.068], [1.914, 3.845, 9.068], [5.834, 1.921, 9.922], [5.834, 5.768, 9.922], [3.951, 7.69, 10.342], [3.951, 3.843, 10.342], [7.582, 3.843, 10.345], [7.582, 7.69, 10.345], [1.933, 7.689, 11.841], [1.933, 3.843, 11.841], [3.834, 5.766, 11.901], [3.834, 1.919, 11.902], [0.044, 1.92, 11.933], [0.044, 5.766, 11.933], [5.78, 3.843, 12.07], [5.78, 7.689, 12.07], [3.816, 3.842, 13.921], [3.816, 7.688, 13.921], [0.052, 3.842, 13.93], [0.052, 7.688, 13.93], [1.937, 5.765, 13.983], [1.937, 1.919, 13.984], [5.782, 1.919, 14.022], [5.782, 5.766, 14.022], [5.781, 3.842, 16.009], [5.781, 7.688, 16.009], [1.936, 3.842, 16.0], [1.936, 7.687, 16.0], [0.01, 5.765, 16.004], [0.01, 1.918, 16.002], [3.861, 5.765, 16.003], [3.862, 1.918, 16.001], [5.781, 5.765, 18.067], [5.781, 1.918, 18.061], [1.935, 5.765, 18.061], [1.935, 1.918, 18.054], [3.858, 7.688, 18.061], [3.858, 3.841, 18.061], [0.012, 7.688, 18.061], [0.012, 3.841, 18.06], [3.857, 5.762, 20.121], [3.857, 1.919, 20.112], [0.012, 5.762, 20.121], [0.012, 1.919, 20.112], [5.781, 7.689, 20.118], [5.781, 3.837, 20.12], [1.934, 7.689, 20.116], [1.934, 3.837, 20.118]]}}, {"contact_face": "(100)", "contact_strains_percent": [-1.4, -4.2], "area_angstrom2": 59.2, "formula": "Nb12Pd43Si71", "electron_barrier_eV": 0.4, "hole_barrier_eV": 0.72, "interface_energy_J_per_m2": -0.07, "rough_electron_barriers_at_the_semiconductors_upper_and_lower_faces_from_the_field_in_its_middle_eV": [0.54, 0.26], "k_mesh": [4, 4, 1], "largest_force_eV_per_angstrom": 0.077, "relaxation_settled": true, "thickest_mixed_layer_angstrom": 1.7, "contact_atoms": 55, "contact_atoms_over_3.6_angstrom_from_the_semiconductors": 31, "structure_from_the_learned_potential": {"lattice_angstrom": [[7.693, 0.0, 0.0], [0.0, 7.693, 0.0], [1.926, 1.949, 37.205]], "species": ["Pd", "Pd", "Nb", "Nb", "Pd", "Pd", "Pd", "Pd", "Nb", "Nb", "Pd", "Pd", "Pd", "Pd", "Pd", "Pd", "Si", "Si", "Si", "Si", "Pd", "Pd", "Si", "Si", "Si", "Si", "Si", "Si", "Si", "Si", "Si", "Si", "Si", "Si", "Si", "Si", "Si", "Si", "Si", "Si", "Si", "Si", "Si", "Si", "Si", "Si", "Si", "Si", "Si", "Si", "Si", "Si", "Si", "Si", "Si", "Si", "Si", "Si", "Si", "Si", "Si", "Si", "Si", "Si", "Si", "Si", "Si", "Si", "Si", "Si", "Si", "Si", "Si", "Si", "Si", "Si", "Si", "Si", "Si", "Si", "Si", "Si", "Si", "Si", "Si", "Pd", "Pd", "Pd", "Pd", "Pd", "Si", "Si", "Si", "Si", "Pd", "Pd", "Pd", "Pd", "Pd", "Pd", "Nb", "Nb", "Pd", "Pd", "Nb", "Nb", "Pd", "Pd", "Pd", "Pd", "Pd", "Pd", "Nb", "Nb", "Pd", "Pd", "Pd", "Pd", "Pd", "Pd", "Nb", "Nb", "Pd", "Pd", "Pd", "Pd"], "cartesian_positions_angstrom": [[1.923, 5.773, -15.41], [5.769, 5.777, -15.394], [5.77, 1.921, -15.406], [1.922, 1.927, -15.398], [3.844, 3.842, -15.427], [0.005, 3.841, -15.426], [3.846, 7.705, -15.425], [7.696, 7.706, -15.424], [3.819, 5.77, -13.47], [0.03, 5.77, -13.47], [3.859, 1.923, -13.415], [7.683, 1.923, -13.411], [5.771, 3.848, -13.365], [1.926, 7.642, -13.326], [1.926, 3.895, -13.312], [5.769, 7.675, -13.321], [7.648, 3.776, -11.704], [3.902, 3.772, -11.704], [7.665, 0.087, -11.7], [3.883, 0.092, -11.7], [5.771, 5.711, -11.361], [1.927, 1.909, -11.326], [0.201, 5.791, -10.35], [3.646, 5.793, -10.362], [7.536, 1.936, -10.19], [4.01, 1.936, -10.183], [5.774, 5.777, -8.936], [1.927, 1.924, -8.869], [1.93, 5.765, -8.818], [5.777, 1.93, -8.705], [1.925, 0.016, -7.493], [1.925, 3.827, -7.49], [5.772, 3.912, -7.483], [5.772, 7.64, -7.484], [3.847, 3.856, -6.122], [3.847, -0.008, -6.124], [0.003, 3.856, -6.122], [0.003, -0.009, -6.123], [3.846, 5.77, -4.76], [3.846, 1.923, -4.76], [0.0, 5.77, -4.76], [0.0, 1.923, -4.76], [5.77, 1.923, -3.4], [5.77, 5.77, -3.4], [1.923, 1.923, -3.4], [1.923, 5.77, -3.4], [5.77, 3.846, -2.04], [5.77, 7.693, -2.04], [1.923, 3.846, -2.04], [1.923, 7.693, -2.04], [0.0, 0.0, -0.68], [0.0, 3.846, -0.68], [3.846, 0.0, -0.68], [3.846, 3.846, -0.68], [0.0, 1.923, 0.68], [0.0, 5.77, 0.68], [3.846, 1.923, 0.68], [3.846, 5.77, 0.68], [1.923, 5.77, 2.04], [1.923, 1.923, 2.04], [5.77, 5.77, 2.04], [5.77, 1.923, 2.04], [1.923, 7.693, 3.4], [1.923, 3.846, 3.4], [5.77, 7.693, 3.4], [5.77, 3.846, 3.4], [3.846, 3.846, 4.76], [3.846, 0.0, 4.76], [0.0, 3.846, 4.76], [0.0, 0.0, 4.76], [3.844, 5.772, 6.163], [3.846, 1.925, 6.103], [7.691, 5.773, 6.148], [7.692, 1.913, 6.081], [1.907, 1.943, 7.437], [5.784, 1.943, 7.437], [5.777, 5.738, 7.544], [1.911, 5.737, 7.544], [1.885, 0.022, 8.844], [5.8, 0.022, 8.844], [1.759, 3.799, 8.892], [5.93, 3.8, 8.892], [3.845, 3.121, 9.761], [7.691, 0.905, 9.974], [3.842, 0.706, 9.995], [7.691, 3.486, 10.414], [5.797, 7.408, 11.331], [1.896, 7.403, 11.33], [2.437, 4.023, 11.553], [5.254, 4.016, 11.559], [-0.001, 5.693, 11.759], [3.848, 5.968, 12.031], [3.845, 1.908, 12.088], [-0.004, 1.799, 12.146], [1.943, 1.974, 13.609], [5.747, 1.975, 13.612], [1.942, 5.763, 13.675], [5.753, 5.763, 13.677], [0.0, 7.648, 13.601], [3.847, 0.032, 13.67], [0.0, 3.924, 13.651], [3.846, 3.904, 13.98], [5.797, 3.869, 15.728], [1.894, 3.869, 15.727], [5.792, 0.03, 15.7], [1.899, 0.03, 15.7], [0.0, 1.927, 15.672], [3.847, 1.924, 15.742], [0.001, 5.81, 15.736], [3.848, 5.834, 15.771], [3.846, 0.036, 17.767], [0.0, 0.037, 17.738], [3.848, 3.873, 17.765], [0.001, 3.869, 17.782], [5.777, 5.792, 17.753], [1.92, 5.792, 17.753], [5.777, 1.966, 17.741], [1.92, 1.966, 17.741], [1.925, 3.875, 19.761], [5.771, 3.875, 19.762], [1.926, 0.029, 19.749], [5.772, 0.029, 19.748], [3.85, 1.945, 19.773], [0.004, 1.936, 19.771], [3.85, 5.808, 19.774], [0.004, 5.816, 19.772]]}, "structure_relaxed_in_r2scan": {"lattice_angstrom": [[7.693, 0.0, 0.0], [0.0, 7.693, 0.0], [1.924, 1.959, 37.215]], "species": ["Pd", "Pd", "Nb", "Nb", "Pd", "Pd", "Pd", "Pd", "Nb", "Nb", "Pd", "Pd", "Pd", "Pd", "Pd", "Pd", "Si", "Si", "Si", "Si", "Pd", "Pd", "Si", "Si", "Si", "Si", "Si", "Si", "Si", "Si", "Si", "Si", "Si", "Si", "Si", "Si", "Si", "Si", "Si", "Si", "Si", "Si", "Si", "Si", "Si", "Si", "Si", "Si", "Si", "Si", "Si", "Si", "Si", "Si", "Si", "Si", "Si", "Si", "Si", "Si", "Si", "Si", "Si", "Si", "Si", "Si", "Si", "Si", "Si", "Si", "Si", "Si", "Si", "Si", "Si", "Si", "Si", "Si", "Si", "Si", "Si", "Si", "Si", "Si", "Si", "Pd", "Pd", "Pd", "Pd", "Pd", "Si", "Si", "Si", "Si", "Pd", "Pd", "Pd", "Pd", "Pd", "Pd", "Nb", "Nb", "Pd", "Pd", "Nb", "Nb", "Pd", "Pd", "Pd", "Pd", "Pd", "Pd", "Nb", "Nb", "Pd", "Pd", "Pd", "Pd", "Pd", "Pd", "Nb", "Nb", "Pd", "Pd", "Pd", "Pd"], "cartesian_positions_angstrom": [[1.924, 5.766, -15.424], [5.77, 5.772, -15.414], [5.77, 1.918, -15.422], [1.924, 1.922, -15.383], [3.845, 3.835, -15.429], [0.004, 3.835, -15.429], [3.846, 7.701, -15.424], [7.696, 7.702, -15.424], [3.84, 5.768, -13.502], [0.009, 5.767, -13.504], [3.84, 1.922, -13.402], [7.702, 1.921, -13.401], [5.771, 3.828, -13.369], [1.924, 7.635, -13.338], [1.924, 3.9, -13.33], [5.771, 7.693, -13.318], [7.666, 3.772, -11.693], [3.877, 3.772, -11.694], [7.684, 0.089, -11.689], [3.859, 0.09, -11.69], [5.772, 5.693, -11.376], [1.925, 1.913, -11.316], [0.166, 5.798, -10.319], [3.685, 5.799, -10.321], [7.538, 1.936, -10.186], [4.004, 1.937, -10.186], [5.771, 5.776, -8.934], [1.924, 1.923, -8.865], [1.926, 5.762, -8.83], [5.772, 1.927, -8.714], [1.924, 0.013, -7.503], [1.924, 3.826, -7.497], [5.771, 3.911, -7.488], [5.77, 7.637, -7.488], [3.846, 3.855, -6.126], [3.844, -0.008, -6.128], [0.002, 3.855, -6.126], [0.004, -0.008, -6.128], [3.846, 5.77, -4.76], [3.846, 1.923, -4.76], [0.0, 5.77, -4.76], [0.0, 1.923, -4.76], [5.77, 1.923, -3.4], [5.77, 5.77, -3.4], [1.923, 1.923, -3.4], [1.923, 5.77, -3.4], [5.77, 3.846, -2.04], [5.77, 7.693, -2.04], [1.923, 3.846, -2.04], [1.923, 7.693, -2.04], [0.0, 0.0, -0.68], [0.0, 3.846, -0.68], [3.846, 0.0, -0.68], [3.846, 3.846, -0.68], [0.0, 1.923, 0.68], [0.0, 5.77, 0.68], [3.846, 1.923, 0.68], [3.846, 5.77, 0.68], [1.923, 5.77, 2.04], [1.923, 1.923, 2.04], [5.77, 5.77, 2.04], [5.77, 1.923, 2.04], [1.923, 7.693, 3.4], [1.923, 3.846, 3.4], [5.77, 7.693, 3.4], [5.77, 3.846, 3.4], [3.846, 3.846, 4.76], [3.846, 0.0, 4.76], [0.0, 3.846, 4.76], [0.0, 0.0, 4.76], [3.846, 5.771, 6.159], [3.846, 1.925, 6.115], [7.692, 5.774, 6.147], [7.692, 1.914, 6.084], [1.904, 1.952, 7.442], [5.788, 1.952, 7.442], [5.777, 5.738, 7.544], [1.915, 5.738, 7.543], [1.889, 0.03, 8.841], [5.804, 0.03, 8.841], [1.748, 3.803, 8.895], [5.945, 3.803, 8.895], [3.846, 3.097, 9.758], [7.693, 0.853, 10.024], [3.846, 0.715, 10.025], [7.692, 3.482, 10.433], [5.808, 7.343, 11.308], [1.885, 7.342, 11.307], [2.434, 4.027, 11.528], [5.259, 4.026, 11.53], [-0.0, 5.69, 11.767], [3.846, 5.969, 12.037], [3.846, 1.916, 12.107], [-0.001, 1.792, 12.166], [1.928, 1.948, 13.631], [5.765, 1.948, 13.631], [1.959, 5.785, 13.689], [5.734, 5.784, 13.69], [0.0, 7.648, 13.616], [3.847, 0.049, 13.682], [0.0, 3.959, 13.65], [3.847, 3.901, 13.976], [5.82, 3.868, 15.721], [1.873, 3.868, 15.721], [5.788, 0.03, 15.696], [1.906, 0.03, 15.696], [0.0, 1.912, 15.688], [3.847, 1.944, 15.749], [0.0, 5.819, 15.735], [3.847, 5.828, 15.776], [3.847, 0.041, 17.785], [0.0, 0.041, 17.746], [3.847, 3.877, 17.765], [0.001, 3.873, 17.774], [5.775, 5.791, 17.748], [1.92, 5.791, 17.748], [5.776, 1.972, 17.739], [1.919, 1.972, 17.739], [1.926, 3.876, 19.761], [5.769, 3.876, 19.761], [1.928, 0.033, 19.738], [5.768, 0.033, 19.738], [3.848, 1.954, 19.78], [0.001, 1.934, 19.773], [3.848, 5.806, 19.777], [0.001, 5.818, 19.774]]}}, {"contact_face": "(110)", "contact_strains_percent": [1.7, -1.4], "area_angstrom2": 88.8, "formula": "Nb16Pd60Si98", "electron_barrier_eV": 0.62, "hole_barrier_eV": 0.5, "interface_energy_J_per_m2": 0.28, "rough_electron_barriers_at_the_semiconductors_upper_and_lower_faces_from_the_field_in_its_middle_eV": [0.69, 0.55], "depth_of_the_deepest_atom_whose_bonding_differs_from_the_bulks_angstrom": 4.1, "k_mesh": [6, 2, 1], "largest_force_eV_per_angstrom": 0.081, "relaxation_settled": true, "thickest_mixed_layer_angstrom": 2.4, "contact_atoms": 76, "contact_atoms_over_3.6_angstrom_from_the_semiconductors": 37, "structure_from_the_learned_potential": {"lattice_angstrom": [[3.846, 3.846, 0.0], [-11.539, 11.539, 0.0], [1.407, -2.841, 34.632]], "species": ["Pd", "Pd", "Pd", "Pd", "Pd", "Pd", "Pd", "Pd", "Nb", "Nb", "Pd", "Nb", "Nb", "Pd", "Pd", "Pd", "Si", "Si", "Pd", "Pd", "Pd", "Pd", "Pd", "Pd", "Si", "Pd", "Pd", "Si", "Pd", "Si", "Pd", "Si", "Si", "Si", "Si", "Si", "Si", "Si", "Si", "Si", "Si", "Si", "Si", "Si", "Si", "Si", "Si", "Si", "Si", "Si", "Si", "Si", "Si", "Si", "Si", "Si", "Si", "Si", "Si", "Si", "Si", "Si", "Si", "Si", "Si", "Si", "Si", "Si", "Si", "Si", "Si", "Si", "Si", "Si", "Si", "Si", "Si", "Si", "Si", "Si", "Si", "Si", "Si", "Si", "Si", "Si", "Si", "Si", "Si", "Si", "Si", "Si", "Si", "Si", "Si", "Si", "Si", "Si", "Si", "Si", "Si", "Si", "Si", "Si", "Si", "Si", "Si", "Si", "Si", "Si", "Si", "Si", "Si", "Si", "Si", "Si", "Si", "Si", "Si", "Pd", "Pd", "Pd", "Pd", "Si", "Si", "Si", "Pd", "Pd", "Pd", "Pd", "Pd", "Pd", "Si", "Si", "Pd", "Pd", "Pd", "Nb", "Pd", "Nb", "Nb", "Nb", "Pd", "Pd", "Pd", "Pd", "Pd", "Pd", "Pd", "Pd", "Nb", "Nb", "Nb", "Nb", "Pd", "Pd", "Pd", "Pd", "Pd", "Pd", "Pd", "Pd", "Pd", "Pd", "Pd", "Pd", "Nb", "Nb", "Nb", "Nb", "Pd", "Pd", "Pd", "Pd"], "cartesian_positions_angstrom": [[-0.668, 4.506, -14.971], [-1.655, 9.33, -14.908], [1.234, 6.465, -14.962], [-9.303, 13.151, -14.952], [-6.479, 10.33, -14.895], [-3.572, 7.41, -14.845], [-4.555, 12.213, -14.875], [-7.377, 15.09, -14.91], [1.82, 4.094, -13.854], [-8.862, 10.677, -13.618], [-5.978, 7.943, -13.527], [-4.088, 9.84, -13.482], [-3.142, 4.965, -13.512], [-1.224, 6.826, -13.439], [-0.109, 2.159, -13.383], [-7.003, 12.772, -13.312], [-0.707, 4.481, -12.553], [-9.334, 13.258, -12.52], [1.222, 6.152, -12.251], [-5.518, 5.582, -12.213], [-6.52, 10.325, -12.137], [-4.57, 12.185, -12.079], [-3.534, 7.495, -11.998], [-7.649, 15.174, -11.919], [-0.413, 7.663, -11.255], [1.12, 3.552, -11.162], [-8.875, 11.413, -11.005], [-3.894, 9.695, -10.628], [-6.044, 7.75, -10.625], [-0.14, 1.628, -10.356], [-1.581, 3.917, -10.335], [-7.646, 13.408, -10.324], [-3.86, 5.95, -10.219], [-7.604, 9.539, -10.124], [0.055, 5.695, -10.062], [1.897, 1.92, -8.983], [-2.0, 9.693, -8.925], [-9.607, 9.601, -8.886], [-5.611, 9.641, -8.883], [-1.979, 5.83, -8.782], [1.965, 5.695, -8.735], [-9.633, 11.548, -7.531], [-5.751, 7.723, -7.486], [-1.946, 7.787, -7.497], [-5.75, 11.546, -7.493], [-1.922, 3.861, -7.454], [1.929, 3.75, -7.448], [-7.679, 7.706, -6.126], [-7.7, 11.536, -6.152], [-3.87, 3.851, -6.128], [-3.846, 7.693, -6.115], [-11.526, 11.529, -6.121], [0.007, 3.845, -6.109], [-7.693, 9.616, -4.76], [-7.693, 13.462, -4.76], [-3.846, 5.77, -4.76], [-3.846, 9.616, -4.76], [0.0, 1.923, -4.76], [0.0, 5.77, -4.76], [-5.77, 5.77, -3.4], [-5.77, 9.616, -3.4], [-1.923, 1.923, -3.4], [-1.923, 5.77, -3.4], [-9.616, 9.616, -3.4], [-9.616, 13.462, -3.4], [-5.77, 7.693, -2.04], [-5.77, 11.539, -2.04], [-1.923, 3.846, -2.04], [-1.923, 7.693, -2.04], [-9.616, 11.539, -2.04], [1.923, 3.846, -2.04], [-3.846, 3.846, -0.68], [-3.846, 7.693, -0.68], [-11.539, 11.539, -0.68], [0.0, 3.846, -0.68], [-7.693, 7.693, -0.68], [-7.693, 11.539, -0.68], [-3.846, 5.77, 0.68], [-3.846, 9.616, 0.68], [0.0, 1.923, 0.68], [0.0, 5.77, 0.68], [-7.693, 9.616, 0.68], [-7.693, 13.462, 0.68], [-1.923, 1.923, 2.04], [-1.923, 5.77, 2.04], [-9.616, 9.616, 2.04], [-9.616, 13.462, 2.04], [-5.77, 5.77, 2.04], [-5.77, 9.616, 2.04], [-1.923, 3.846, 3.4], [-1.923, 7.693, 3.4], [-9.616, 11.539, 3.4], [1.923, 3.846, 3.4], [-5.77, 7.693, 3.4], [-5.77, 11.539, 3.4], [-11.539, 11.539, 4.76], [0.0, 3.846, 4.76], [-7.693, 7.693, 4.76], [-7.693, 11.539, 4.76], [-3.846, 3.846, 4.76], [-3.846, 7.693, 4.76], [-0.03, 1.918, 6.181], [0.059, 5.749, 6.084], [-7.704, 9.562, 6.131], [-7.706, 13.489, 6.101], [-3.834, 5.794, 6.12], [-3.884, 9.63, 6.152], [-1.843, 5.727, 7.404], [-5.8, 13.396, 7.456], [-5.762, 5.789, 7.491], [-5.819, 9.63, 7.542], [1.927, 1.988, 7.519], [-1.962, 1.96, 7.612], [-9.06, 11.461, 8.679], [-1.541, 7.65, 8.671], [-6.633, 11.674, 8.92], [-2.014, 3.953, 8.93], [-5.925, 7.634, 8.966], [1.777, 3.864, 8.985], [0.226, 1.052, 9.248], [-5.509, 9.867, 9.979], [-3.906, 4.975, 10.18], [-0.138, 3.583, 10.394], [-2.879, 7.206, 10.46], [-7.706, 7.777, 10.476], [-10.404, 10.807, 10.557], [-7.969, 10.26, 11.266], [-6.126, 12.28, 11.234], [2.533, 3.584, 11.297], [-5.101, 7.41, 11.288], [-0.355, 6.332, 11.416], [-3.156, 9.368, 11.466], [-2.082, 4.537, 11.675], [0.744, 1.603, 11.694], [-1.586, 2.251, 12.591], [-8.486, 12.724, 12.676], [-2.664, 6.892, 12.822], [-5.542, 9.841, 12.792], [-7.448, 7.961, 12.833], [-4.634, 4.979, 12.893], [0.35, 4.197, 13.005], [-10.345, 10.747, 13.023], [2.656, 3.637, 14.164], [-5.047, 7.445, 14.164], [-6.003, 12.211, 14.147], [-7.923, 10.325, 14.156], [-2.157, 4.562, 14.191], [-0.224, 6.503, 14.209], [0.716, 1.71, 14.183], [-3.133, 9.373, 14.22], [-1.691, 2.165, 15.54], [-2.648, 6.983, 15.613], [-7.444, 7.909, 15.581], [-8.399, 12.728, 15.441], [-10.332, 10.813, 15.65], [0.226, 4.092, 15.625], [-4.561, 5.06, 15.584], [-5.521, 9.832, 15.573], [0.712, 1.691, 16.928], [-0.244, 6.505, 16.97], [-5.036, 7.45, 16.964], [-5.995, 12.243, 16.933], [2.638, 3.618, 16.927], [-2.169, 4.575, 16.985], [-3.112, 9.367, 16.986], [-7.918, 10.323, 16.922], [0.225, 4.112, 18.382], [-4.561, 5.051, 18.414], [-5.509, 9.852, 18.37], [-10.331, 10.798, 18.369], [-8.411, 12.731, 18.214], [-1.684, 2.181, 18.343], [-2.642, 6.965, 18.366], [-7.439, 7.925, 18.32]]}, "structure_relaxed_in_r2scan": {"lattice_angstrom": [[3.846, 3.846, 0.0], [-11.539, 11.539, 0.0], [1.404, -2.867, 34.612]], "species": ["Pd", "Pd", "Pd", "Pd", "Pd", "Pd", "Pd", "Pd", "Nb", "Nb", "Pd", "Nb", "Nb", "Pd", "Pd", "Pd", "Si", "Si", "Pd", "Pd", "Pd", "Pd", "Pd", "Pd", "Si", "Pd", "Pd", "Si", "Pd", "Si", "Pd", "Si", "Si", "Si", "Si", "Si", "Si", "Si", "Si", "Si", "Si", "Si", "Si", "Si", "Si", "Si", "Si", "Si", "Si", "Si", "Si", "Si", "Si", "Si", "Si", "Si", "Si", "Si", "Si", "Si", "Si", "Si", "Si", "Si", "Si", "Si", "Si", "Si", "Si", "Si", "Si", "Si", "Si", "Si", "Si", "Si", "Si", "Si", "Si", "Si", "Si", "Si", "Si", "Si", "Si", "Si", "Si", "Si", "Si", "Si", "Si", "Si", "Si", "Si", "Si", "Si", "Si", "Si", "Si", "Si", "Si", "Si", "Si", "Si", "Si", "Si", "Si", "Si", "Si", "Si", "Si", "Si", "Si", "Si", "Si", "Si", "Si", "Si", "Si", "Pd", "Pd", "Pd", "Pd", "Si", "Si", "Si", "Pd", "Pd", "Pd", "Pd", "Pd", "Pd", "Si", "Si", "Pd", "Pd", "Pd", "Nb", "Pd", "Nb", "Nb", "Nb", "Pd", "Pd", "Pd", "Pd", "Pd", "Pd", "Pd", "Pd", "Nb", "Nb", "Nb", "Nb", "Pd", "Pd", "Pd", "Pd", "Pd", "Pd", "Pd", "Pd", "Pd", "Pd", "Pd", "Pd", "Nb", "Nb", "Nb", "Nb", "Pd", "Pd", "Pd", "Pd"], "cartesian_positions_angstrom": [[-0.678, 4.509, -14.957], [-1.659, 9.361, -14.924], [1.235, 6.464, -14.98], [-9.292, 13.168, -14.926], [-6.46, 10.331, -14.892], [-3.578, 7.435, -14.84], [-4.554, 12.235, -14.872], [-7.373, 15.113, -14.907], [1.828, 4.098, -13.846], [-8.803, 10.694, -13.619], [-5.978, 7.944, -13.547], [-4.07, 9.872, -13.446], [-3.153, 4.968, -13.514], [-1.236, 6.836, -13.455], [-0.112, 2.172, -13.377], [-7.009, 12.786, -13.318], [-0.691, 4.521, -12.546], [-9.334, 13.275, -12.495], [1.231, 6.166, -12.285], [-5.446, 5.573, -12.231], [-6.503, 10.314, -12.131], [-4.601, 12.237, -12.085], [-3.554, 7.558, -11.966], [-7.64, 15.211, -11.888], [-0.387, 7.658, -11.256], [1.11, 3.561, -11.174], [-8.846, 11.402, -11.051], [-3.927, 9.666, -10.613], [-6.168, 7.664, -10.636], [-0.103, 1.64, -10.315], [-1.62, 3.959, -10.392], [-7.662, 13.415, -10.307], [-3.848, 5.958, -10.229], [-7.618, 9.53, -10.102], [0.063, 5.675, -10.063], [1.894, 1.912, -8.955], [-1.966, 9.682, -8.92], [-9.616, 9.582, -8.876], [-5.63, 9.624, -8.891], [-1.987, 5.803, -8.783], [1.974, 5.713, -8.746], [-9.637, 11.527, -7.522], [-5.74, 7.712, -7.479], [-1.939, 7.77, -7.506], [-5.751, 11.525, -7.492], [-1.934, 3.856, -7.432], [1.922, 3.764, -7.448], [-7.677, 7.708, -6.128], [-7.698, 11.53, -6.149], [-3.874, 3.85, -6.117], [-3.838, 7.687, -6.112], [-11.531, 11.531, -6.119], [0.001, 3.846, -6.104], [-7.693, 9.616, -4.76], [-7.693, 13.462, -4.76], [-3.846, 5.77, -4.76], [-3.846, 9.616, -4.76], [0.0, 1.923, -4.76], [0.0, 5.77, -4.76], [-5.77, 5.77, -3.4], [-5.77, 9.616, -3.4], [-1.923, 1.923, -3.4], [-1.923, 5.77, -3.4], [-9.616, 9.616, -3.4], [-9.616, 13.462, -3.4], [-5.77, 7.693, -2.04], [-5.77, 11.539, -2.04], [-1.923, 3.846, -2.04], [-1.923, 7.693, -2.04], [-9.616, 11.539, -2.04], [1.923, 3.846, -2.04], [-3.846, 3.846, -0.68], [-3.846, 7.693, -0.68], [-11.539, 11.539, -0.68], [0.0, 3.846, -0.68], [-7.693, 7.693, -0.68], [-7.693, 11.539, -0.68], [-3.846, 5.77, 0.68], [-3.846, 9.616, 0.68], [0.0, 1.923, 0.68], [0.0, 5.77, 0.68], [-7.693, 9.616, 0.68], [-7.693, 13.462, 0.68], [-1.923, 1.923, 2.04], [-1.923, 5.77, 2.04], [-9.616, 9.616, 2.04], [-9.616, 13.462, 2.04], [-5.77, 5.77, 2.04], [-5.77, 9.616, 2.04], [-1.923, 3.846, 3.4], [-1.923, 7.693, 3.4], [-9.616, 11.539, 3.4], [1.923, 3.846, 3.4], [-5.77, 7.693, 3.4], [-5.77, 11.539, 3.4], [-11.539, 11.539, 4.76], [0.0, 3.846, 4.76], [-7.693, 7.693, 4.76], [-7.693, 11.539, 4.76], [-3.846, 3.846, 4.76], [-3.846, 7.693, 4.76], [-0.026, 1.939, 6.171], [0.062, 5.745, 6.087], [-7.717, 9.566, 6.121], [-7.71, 13.49, 6.093], [-3.832, 5.797, 6.126], [-3.886, 9.63, 6.148], [-1.843, 5.744, 7.414], [-5.811, 13.397, 7.452], [-5.768, 5.813, 7.492], [-5.835, 9.66, 7.522], [1.934, 2.015, 7.507], [-1.956, 1.978, 7.613], [-9.047, 11.486, 8.622], [-1.542, 7.672, 8.668], [-6.64, 11.648, 8.881], [-1.962, 3.957, 8.932], [-5.97, 7.688, 8.913], [1.822, 3.873, 8.98], [0.254, 1.044, 9.303], [-5.487, 9.873, 9.984], [-3.862, 4.981, 10.149], [-0.076, 3.631, 10.396], [-2.944, 7.306, 10.412], [-7.687, 7.766, 10.511], [-10.284, 10.837, 10.556], [-7.912, 10.219, 11.334], [-6.114, 12.289, 11.237], [2.571, 3.565, 11.323], [-5.105, 7.404, 11.28], [-0.34, 6.352, 11.422], [-3.159, 9.379, 11.507], [-2.039, 4.56, 11.675], [0.743, 1.638, 11.691], [-1.586, 2.259, 12.541], [-8.493, 12.7, 12.678], [-2.684, 6.856, 12.767], [-5.549, 9.836, 12.777], [-7.454, 7.923, 12.897], [-4.659, 4.97, 12.865], [0.386, 4.184, 13.003], [-10.324, 10.712, 13.009], [2.657, 3.612, 14.166], [-5.048, 7.426, 14.16], [-6.027, 12.198, 14.151], [-7.933, 10.309, 14.193], [-2.161, 4.542, 14.17], [-0.237, 6.485, 14.203], [0.717, 1.684, 14.171], [-3.124, 9.334, 14.239], [-1.696, 2.151, 15.545], [-2.653, 6.965, 15.608], [-7.448, 7.899, 15.589], [-8.401, 12.713, 15.466], [-10.325, 10.792, 15.666], [0.218, 4.078, 15.637], [-4.564, 5.048, 15.571], [-5.516, 9.816, 15.577], [0.707, 1.681, 16.923], [-0.249, 6.495, 16.954], [-5.036, 7.431, 16.952], [-5.984, 12.219, 16.934], [2.634, 3.616, 16.918], [-2.178, 4.568, 16.96], [-3.113, 9.349, 16.975], [-7.908, 10.299, 16.939], [0.221, 4.122, 18.367], [-4.562, 5.046, 18.396], [-5.501, 9.829, 18.361], [-10.329, 10.784, 18.339], [-8.414, 12.714, 18.185], [-1.685, 2.187, 18.316], [-2.649, 6.956, 18.357], [-7.431, 7.908, 18.306]]}}], "notes_on_the_results": {"notes": ["in 3 of its 4 cells the two crystals have mixed, so the interface isn't abrupt: the barrier there is that of the mixed layer found, and not of the contact's own crystal and face, and the interface energy includes the heat of that reaction, as far as this thin cell and short search let it go", "the search could add or remove atoms at the chemical potentials given, as if from a reservoir, and the interface energy includes what that gained; had the two crystals been their only source, with pure elements left over, the same cells would give 0.37 J/m², or less if those elements reacted in turn"]}, "run_times": ["structure search with the learned potential PET-MAD, 4 runs (126 to 174 atoms): 371 to 933 s each on 16 vCPUs (AMD EPYC, Intel Xeon).", "r²SCAN relaxation in our DFT code, 4 runs (126 to 174 atoms): 113 to 434 s each on 16 vCPUs (AMD EPYC).", "r²SCAN single point in our DFT code (174 atoms): 1,645 s on 16 vCPUs (AMD EPYC).", "r²SCAN single point in our DFT code, 3 runs (126 to 174 atoms): 144 to 218 s each on 16 vCPUs (AMD EPYC)."]}